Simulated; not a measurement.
{"formula": "ZnCo2SbO6", "space_group": "P1", "property": "electric field gradients and quadrupole couplings", "method": {"name": "r²SCAN+U (U = 2.3 eV on Co)", "program": "dft", "known_error": "In our tests on 74 crystals, none a known magnet or with a U, 83 quadrupole couplings lay typically 10% from the measured ones, but small ones can be far off, and in four salts with nearly degenerate d orbitals Fe's Mössbauer splittings were mostly 1.6 to 3 times too large."}, "notes": ["The gradients are for atoms at rest. Vzz is the tensor's principal value of largest size. A coupling is the size of eQVzz/h, for the isotope's tabulated quadrupole moment Q (Stone, IAEA, INDC(NDS)-0833, 2021). A site's number counts its element's sites in the structure's order.", "Spin–orbit coupling is left out, which can move the gradients at and beside Sb. In our tests it moved some heavy elements' by next to nothing, and Bi's in Bi₂Se₃ by over half.", "The gradients are those of the magnetic state, whose order, uneven filling of the orbitals or slight distortion can give a site a gradient or an asymmetry that the structure's symmetry forbids. Where it makes a site's atoms differ, the largest is given. An NQR line leaves out the hyperfine field of that order, which would split it.", "The remaining notes are on the crystal's structure and ground state.", "In our tests on oxides, the gap in r²SCAN with a U missed measured ones by 0.5 eV on average, and was about as often too wide as too narrow.", "r²SCAN+U can choose the wrong magnetic order, or give one to a crystal that really has none.", "With a U, an order of the d orbitals can distort a crystal far more than it really does."], "caution": "The crystal's structure or ground state is in some doubt; see the notes after the results.", "values": {"sites": {"Zn": {"Vzz_1e21_V_per_m2": 3.91, "asymmetry": 0.06, "isotope": "67Zn", "quadrupole_coupling_size_MHz": 11.5, "highest_NQR_line_MHz": 3.45}, "Co1": {"Vzz_1e21_V_per_m2": 9.23, "asymmetry": 0.51, "isotope": "59Co", "quadrupole_coupling_size_MHz": 93.7, "highest_NQR_line_MHz": 19.6}, "Co2": {"Vzz_1e21_V_per_m2": 11.8, "asymmetry": 0.23, "isotope": "59Co", "quadrupole_coupling_size_MHz": 119, "highest_NQR_line_MHz": 25.4}, "Sb": {"Vzz_1e21_V_per_m2": 5.49, "asymmetry": 0.32, "Vzz_axis": "at 83° to its shortest bond (to O)", "isotope": "121Sb", "quadrupole_coupling_size_MHz": 72.1, "highest_NQR_line_MHz": 21.2}, "O1": {"Vzz_1e21_V_per_m2": -7.98, "asymmetry": 0.08, "isotope": "17O", "quadrupole_coupling_size_MHz": 4.94, "highest_NQR_line_MHz": 1.48}, "O2": {"Vzz_1e21_V_per_m2": 8.62, "asymmetry": 0.51, "isotope": "17O", "quadrupole_coupling_size_MHz": 5.33, "highest_NQR_line_MHz": 1.53}, "O3": {"Vzz_1e21_V_per_m2": 5.75, "asymmetry": 0.77, "isotope": "17O", "quadrupole_coupling_size_MHz": 3.56, "highest_NQR_line_MHz": 0.979}, "O4": {"Vzz_1e21_V_per_m2": -7.64, "asymmetry": 0.47, "isotope": "17O", "quadrupole_coupling_size_MHz": 4.73, "highest_NQR_line_MHz": 1.36}, "O5": {"Vzz_1e21_V_per_m2": -7.95, "asymmetry": 0.25, "isotope": "17O", "quadrupole_coupling_size_MHz": 4.92, "highest_NQR_line_MHz": 1.46}, "O6": {"Vzz_1e21_V_per_m2": -9.24, "asymmetry": 0.37, "isotope": "17O", "quadrupole_coupling_size_MHz": 5.72, "highest_NQR_line_MHz": 1.67}}}, "structure": {"cell": {"a": 5.08, "b": 5.136, "c": 5.46, "alpha": 62.25, "beta": 89.51, "gamma": 61.36}, "sites": [["Zn", "1a", 0, 0, 0], ["Co", "1a", 0.2677, 0.4615, 0.8158], ["Co", "1a", 0.7824, 0.4331, 0.3636], ["Sb", "1a", 0.4748, 0.0449, 0.439], ["O", "1a", 0.0738, 0.5222, 0.1682], ["O", "1a", 0.2024, 0.9317, 0.6584], ["O", "1a", 0.3899, 0.941, 0.1521], ["O", "1a", 0.5814, 0.2403, 0.6328], ["O", "1a", 0.6865, 0.2511, 0.1632], ["O", "1a", 0.8598, 0.5715, 0.6217]], "relaxed_in": "r²SCAN+U (U = 2.3 eV on Co)", "starting_structure": "a calculated one from the Alexandria database"}, "ground_state": {"method": "r²SCAN+U", "program": "dft", "energy_above_hull_meV_per_atom": 97, "magnetic_order": "antiferromagnetic"}, "notes_on_the_results": {"notes": ["By Löwdin's projections, Sb's p orbital along the axis of Vzz holds 0.60 electrons, and the two across it 0.60 each on average. These counts move charge from anions to cations, so they compare only between sites with like neighbours, and to about 0.03 electron. In our tests an imbalance of under 0.2 electron followed the gradient poorly.", "The remaining notes are on the crystal's structure and ground state.", "The crystal's relaxation began in space group R3 with 10 atoms in the primitive cell, and didn't keep that symmetry.", "The electrons with a U may settle in several states, and this is the lowest that a search found in this cell."]}, "run_times": {"this_property": ["r²SCAN+U single point with electric field gradients (20 atoms, 192 k-points, spin-polarised): 2.7 min on 16 vCPUs (AMD EPYC).", "r²SCAN+U single point (20 atoms, 192 k-points, spin-polarised): 2.1 min on 16 vCPUs (AMD EPYC).", "Together these used 77 vCPU-minutes."]}}